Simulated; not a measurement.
{"formula": "MgMnCo2C", "space_group": "P4/mmm", "property": "relaxed structure and formation energy", "method": {"name": "r²SCAN", "program": "dft", "known_error": "On magnetic metals in our tests, it missed measured formation enthalpies by 0.08 eV per atom and volumes by 2% on average. Its competing phases and elements may have used any of our builds. Put on one zero, their energies agreed within 0.13 meV per atom in nine of ten, but about one magnetic run in fifty ended in another state."}, "notes": ["A learned potential took the relaxation's first steps, and DFT finished it. No distortion of lower symmetry was looked for, except any that an order of spins or orbitals brings, so the crystal may be unstable against one.", "The hull is built from a list of measured and predicted phases of these elements, in the same method. Most of those were relaxed by a learned potential and then loosely by DFT, which in a few left the potential's cell as it was.", "In our tests the cohesive energies of 22 transition metals missed by 0.4 eV per atom on average, and a compound carries its elements' errors in proportion.", "The states at the Fermi level are averaged over about 0.1 eV.", "Our list of phases has no other structure of this formula, so none was compared.", "r²SCAN puts the magnetic metals Cr, Fe and Co too low in energy beside many of their compounds, so one that has been made can seem unstable, most of all where that element is among its competing phases. In our tests, the formation energies of CoSb, Co₂P, Zr₂Co, HfCo₂, FeGe, FeSi and Cr₃Si lay about 0.1 to 0.2 eV per atom above measured ones, but those of Pt's alloys with Cr or Fe (CrPt₃, FePt, FePt₃ and Fe₃Pt) lay about as far below.", "r²SCAN can give a metal moments that are too large, or that the real one lacks, and can choose the wrong order."], "caution": "Some of these results are doubtful; see the notes after them.", "values": {"formation_energy_eV_per_atom": 0.024, "energy_above_hull_meV_per_atom": 115, "cohesive_energy_eV_per_atom": 4.38, "band_gap_eV": 0.0, "states_at_fermi_level_per_eV_per_atom": 0.4, "unenhanced_sommerfeld_coefficient_mJ_per_K2_per_mol_of_atoms": 0.95, "density_g_per_cm3": 5.95, "volume_Å3_per_atom": 11.68, "magnetic_order": "antiferromagnetic", "kind_of_order_is_decided_in_this_method": true, "net_moment_μB_per_formula_unit": 0.0, "dimensions_of_bonding": 3, "is_polar": false, "nearest_neighbours_Å": {"Co–C": 1.93, "Mn–C": 1.96, "Mg–Mn": 2.73}, "neighbours": {"Mg": "4 Mn at 2.73 Å and 8 Co at 2.75 Å [cuboctahedron]", "Mn": "2 C at 1.96 Å (180° apart), 4 Mg at 2.73 Å and 8 Co at 2.75 Å", "Co": "2 C at 1.93 Å (180° apart), 4 Co at 2.73 Å, 4 Mg at 2.75 Å and 4 Mn at 2.75 Å", "C": "4 Co at 1.93 Å and 2 Mn at 1.96 Å [CCo₄Mn₂ octahedron]"}, "shortest_distances_of_other_pairs_Å": {"Mg–Mg": 3.86, "Mn–Mn": 3.86}, "lowest_mixture_of_other_formulas": [{"formula": "MnCo2", "space_group": "Cmmm", "share_of_atoms": 0.6, "formation_energy_eV_per_atom": -0.151, "structure_is_from": "our own calculations"}, {"formula": "C", "share_of_atoms": 0.2}, {"formula": "Mg", "share_of_atoms": 0.2}], "energy_above_that_mixture_meV_per_atom": 115}, "structure": {"cell": {"a": 3.861, "c": 3.918}, "sites": [["Mg", "1a", 0, 0, 0], ["Mn", "1c", 0.5, 0.5, 0], ["Co", "2e", 0, 0.5, 0.5], ["C", "1d", 0.5, 0.5, 0.5]], "relaxed_in": "r²SCAN", "before_relaxation": {"source": "a calculated one from the Alexandria database", "space_group": "P4/mmm", "cell": {"a": 3.818, "c": 3.839}, "sites": [["Mg", "1a", 0, 0, 0], ["Mn", "1c", 0.5, 0.5, 0], ["Co", "2e", 0, 0.5, 0.5], ["C", "1d", 0.5, 0.5, 0.5]]}}, "notes_on_the_results": {"notes": ["The formation energy is relative to hcp Mg, antiferromagnetic δ-Mn (lower in r²SCAN than its usual form), ferromagnetic fcc Co (lower in r²SCAN than its usual form) and graphite.", "In its magnetic order, a distortion strains the crystal by up to 1.6%, which is averaged out in the structure that is given."]}, "run_times": {"relaxation_and_ground_state": ["The learned potential PET-OMat, first guess at the structure, which DFT may not use (5 atoms): 9 s on 4 vCPUs (AMD EPYC).", "r²SCAN single point, 13 runs: from 4 s (5 atoms, 700 k-points, light settings) to 51 s (10 atoms, 384 k-points, spin-polarised, light settings) on 4 vCPUs (AMD EPYC), summing to 3.5 min.", "r²SCAN single point, 3 runs (10 atoms, spin-polarised): from 8 s (400 k-points, light settings) to 23 s (9×9×9 k-mesh) on 16 vCPUs (AMD EPYC), summing to 42 s.", "r²SCAN relaxation (5 atoms, 686 k-points, spin-polarised, 12 steps): 22 s on 4 vCPUs (AMD EPYC).", "r²SCAN relaxation, 3 runs (10 atoms, spin-polarised): from 18 s (7×7×7 k-mesh, 6 steps) to 26 s (9×9×9 k-mesh, 4 steps) on 16 vCPUs (AMD EPYC), summing to 64 s.", "r²SCAN single point with band energies (10 atoms, 9×9×9 k-mesh, bands at 476 k-points, spin-polarised): 24 s on 16 vCPUs (AMD EPYC).", "Together these used 51 vCPU-minutes."]}}